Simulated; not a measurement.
{"formula": "Rb3MgMn2F9", "space_group": "P-3m1", "property": "refractive index and optical absorption", "method": {"name": "r²SCAN+U by independent particles, moved to HSE06's gap, without excitons, local fields, phonons or spin–orbit coupling", "program": "dft", "known_error": "We have no test on magnets, and in our tests on 54 other crystals with direct gaps over 1.2 eV, it missed the refractive index measured below the gap by 3% on average."}, "notes": ["In a magnet one shift for all transitions is crude, and those within an ion's own shell, which colour many such crystals, are missing.", "The onsets share the error of HSE06's gap. We have no test on such salts of divalent manganese, and in our tests on ten ionic halides without moments, to which it gave 4 to 6 eV, HSE06 was 1.1 to 2.6 eV narrower than the measured band gap.", "The remaining notes are on the crystal's structure and ground state.", "In our tests on five chlorides and bromides, the gap in r²SCAN with a U was up to 1.5 eV too narrow. We have tested no fluoride, whose gap may be several eV too narrow.", "r²SCAN+U can choose the wrong magnetic order, or give one to a crystal that really has none."], "values": {"refractive_index_at_long_wavelengths": 1.49, "electronic_permittivity": 2.22, "refractive_index_at_589_nm": 1.5, "birefringence_at_long_wavelengths": 0.001, "birefringence_at_589_nm": 0.001, "abbe_number": 91, "onset_of_direct_absorption_at_1_per_μm_eV": 6.87, "onset_above_band_gap_eV": 0.96, "onset_of_direct_absorption_at_10_per_μm_eV": 7.85, "direct_absorption_at_589_nm_per_μm": 0, "efficiency_of_an_ideal_solar_cell_0.5_μm_thick_by_direct_absorption_percent": 0.0}, "structure": {"cell": {"a": 5.906, "c": 7.241}, "sites": [["Rb", "1a", 0, 0, 0], ["Rb", "2d", "1/3", "2/3", 0.332], ["Mg", "1b", 0, 0, 0.5], ["Mn", "2d", "1/3", "2/3", 0.825], ["F", "3e", 0.5, 0, 0], ["F", "6i", 0.1611, 0.8389, 0.6593]], "relaxed_in": "r²SCAN+U (U = 1.7 eV on Mn)", "starting_structure": "a calculated one from the Alexandria database"}, "ground_state": {"method": "r²SCAN+U", "program": "dft", "energy_above_hull_meV_per_atom": 0, "magnetic_order": "antiferromagnetic"}, "notes_on_the_results": {"notes": ["Every transition is moved up by 1.04 eV, which makes the least direct gap 5.92 eV, as in HSE06. That is also its band gap, to within 0.02 eV.", "The transition across r²SCAN+U's least direct gap, at Γ, is forbidden or nearly so: its Kane energy 2|p|²/m is under 0.01 eV. The first transition at that point whose mean Kane energy is 1 eV or more lies 2.86 eV higher.", "Direct absorption that is under 1 per μm, but can still matter in a thick piece, begins at the least direct gap of 5.92 eV.", "The polarisations' onsets lie close together: their spread, from where one reaches 1 per μm to where all do, is 0.03 eV.", "Up to 13 eV, the mean ε₂, smoothed by 0.1 eV, has peaks of 0.74 at 8.0 eV, 1.6 at 10.0 eV, 0.97 at 11.0 eV and 1.9 at 12.0 eV."]}, "run_times": {"this_property": ["HSE06 single point with band energies (15 atoms, 36 k-points, bands at 3 k-points, spin-polarised): 58 s on 16 vCPUs (Intel Xeon).", "r²SCAN+U single point with independent-particle optics (15 atoms, 240 k-points, 122 bands, k·p interpolation between the k-points, spin-polarised): 50 s on 16 vCPUs (Intel Xeon).", "r²SCAN+U single point with independent-particle optics (15 atoms, 240 k-points, 1 k-point for the optics, 40 empty bands, spin-polarised): 27 s on 16 vCPUs (AMD EPYC).", "Together these used 36 vCPU-minutes."]}}